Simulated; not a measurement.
{"formula": "RuRhPt4", "space_group": "P4/mmm", "property": "Mössbauer parameters", "of": {"nucleus": "99Ru"}, "method": {"name": "r²SCAN", "program": "dft", "known_error": "In our tests its isomer shifts missed 11 measured ones by 0.06 mm/s on average, of a range of 1.9."}, "notes": ["The parameters are for atoms at rest. Velocities are for the γ ray of 89.4 keV. The coupling is eQVzz, for the excited level's tabulated quadrupole moment Q of +231 mb (Stone, IAEA, INDC(NDS)-0833, 2021).", "The hyperfine field rests on the calculated magnetic order, leaves out its orbital and dipolar parts, which can be as large, and isn't given as a value. In our tests on two oxides, with parallel spins, it was 0.9 and 2.9 times the measured one.", "The isomer shift is against Ru metal, from the density at the nucleus by a straight line that is fitted to the measured shifts of 11 sites. Four of those are complex ions, which we calculated in salts of our own choice. We haven't compared this nucleus's calculated couplings with measured ones.", "Spin–orbit coupling is left out, which can move the gradients at and beside Pt. In our tests it moved some heavy elements' by next to nothing, and Bi's in Bi₂Se₃ by over half.", "The gradients are those of the magnetic state, whose order, uneven filling of the orbitals or slight distortion can give a site a gradient or an asymmetry that the structure's symmetry forbids.", "The remaining notes are on the crystal's structure and ground state.", "The magnetic orders were compared without spin–orbit coupling, which is strong on Rh, and can change which is lowest.", "r²SCAN can give a metal moments that are too large, or that the real one lacks, and can choose the wrong order."], "caution": "The crystal's structure or ground state is in some doubt; see the notes after the results.", "values": {"sites": {"Ru": {"isomer_shift_mm_per_s": -0.25, "quadrupole_coupling_mm_per_s": -0.1, "Vzz_1e21_V_per_m2": -1.23, "asymmetry": 0, "Vzz_axis": "along c", "contact_hyperfine_field_T": null}}}, "structure": {"cell": {"a": 2.743, "c": 11.792}, "sites": [["Ru", "1a", 0, 0, 0], ["Rh", "1d", 0.5, 0.5, 0.5], ["Pt", "2g", 0, 0, 0.3355], ["Pt", "2h", 0.5, 0.5, 0.159]], "relaxed_in": "r²SCAN", "starting_structure": "a calculated one from the Alexandria database"}, "ground_state": {"method": "r²SCAN", "program": "dft", "energy_above_hull_meV_per_atom": 11, "magnetic_order": "antiferromagnetic", "kind_of_order_is_decided_in_this_method": false}, "notes_on_the_results": {"notes": ["At Ru the calculation gives a contact hyperfine field of zero.", "By Löwdin's projections, Ru's d orbitals hold 7.19 electrons, and dxy + dx²−y² − (dxz + dyz)/2 − dz² is +0.01, with z along the axis of Vzz. These counts move charge from anions to cations, so they compare only between sites with like neighbours, and to about 0.03 electron. A positive imbalance makes Vzz more positive, but uneven p orbitals, which aren't counted, often outweigh it.", "The remaining notes are on the crystal's structure and ground state.", "The magnetic order is undecided, since the lowest states are too close to rank with confidence."]}, "run_times": {"this_property": ["r²SCAN single point with electric field gradients, 2 runs (12 atoms, spin-polarised): 24 s (676 k-points) and 38 s (1,024 k-points) on 16 vCPUs (AMD EPYC).", "r²SCAN single point (12 atoms, 648 k-points, spin-polarised): 49 s on 16 vCPUs (AMD EPYC).", "Together these used 30 vCPU-minutes."]}}